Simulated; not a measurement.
{"formula": "Nb2NiRh2", "space_group": "C2/m", "property": "Bader charges", "method": {"name": "r²SCAN, with Bader's analysis of the density", "program": "our DFT code", "known_error": "In our tests on over 100 crystals, our DFT code's and VASP's mean charges of an element differed by 0.01 e in the median, and by about 0.3 e at most, in perchlorates, where our DFT code's match a calculation with all the electrons."}, "notes": ["A Bader charge is not an oxidation state: in a salt it's usually smaller, and in an alloy it also counts how the atoms share the space.", "Our own script averages the atoms' charges, and gives any maximum of the density on a bond between two like atoms of a non-metal or metalloid to those atoms.", "Electrons between the atoms, as in an electride, count as an atom's unless the density has a maximum there."], "values": {"mean_charges_e": {"Nb": 1.11, "Ni": -0.4, "Rh": -0.91}, "mean_basin_volumes_Å3": {"Nb": 13.5, "Ni": 12.9, "Rh": 17.1}}, "structure": {"cell": {"a": 8.564, "b": 3.877, "c": 6.121, "beta": 133.35}, "sites": [["Nb", "4i", 0.4224, 0, 0.6425], ["Ni", "2a", 0, 0, 0], ["Rh", "4i", 0.2027, 0, 0.7971]], "relaxed_in": "r²SCAN", "starting_structure": "a calculated one from the Alexandria database"}, "ground_state": {"method": "r²SCAN", "program": "our DFT code", "energy_above_hull_meV_per_atom": 81, "magnetic_order": "none"}, "run_times": {"this_property": ["Our DFT code, r²SCAN single point with Bader charges (5 atoms, 1,215 k-points): 35 s on 4 vCPUs (Intel Xeon)."]}}